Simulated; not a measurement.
{"formula": "Sc3MgNi2", "space_group": "P4/mmm", "property": "relaxed structure and formation energy", "method": {"name": "r²SCAN", "program": "dft", "known_error": "On alloys and other crystals with few anions or none in our tests, it missed measured formation enthalpies by 0.05 eV per atom and volumes by 1.5% on average. Its competing phases and elements may have used any of our builds. Put on one zero, their energies agreed within 0.13 meV per atom in nine of ten, but about one magnetic run in fifty ended in another state."}, "notes": ["A learned potential took the relaxation's first steps, and DFT finished it. No distortion of lower symmetry was looked for, except any that an order of spins or orbitals brings, so the crystal may be unstable against one.", "The hull is built from a list of measured and predicted phases of these elements, in the same method. Most of those were relaxed by a learned potential and then loosely by DFT, which in a few left the potential's cell as it was.", "In our tests the cohesive energies of 22 transition metals missed by 0.4 eV per atom on average, and a compound carries its elements' errors in proportion.", "The states at the Fermi level are averaged over about 0.1 eV.", "A label such as Sc1 counts that element's sites, in the structure's order.", "The formation energy is relative to hcp Sc (ferromagnetic in r²SCAN, unlike the real metal; the moments lower that metal by about 40 meV per Sc atom), hcp Mg and ferromagnetic fcc Ni.", "Our list of phases has no other structure of this formula, so none was compared."], "values": {"formation_energy_eV_per_atom": -0.333, "energy_above_hull_meV_per_atom": 7, "cohesive_energy_eV_per_atom": 4.18, "band_gap_eV": 0.0, "states_at_fermi_level_per_eV_per_atom": 0.63, "unenhanced_sommerfeld_coefficient_mJ_per_K2_per_mol_of_atoms": 1.49, "density_g_per_cm3": 4.17, "volume_Å3_per_atom": 18.35, "magnetic_order": "none", "dimensions_of_bonding": 3, "is_polar": false, "nearest_neighbours_Å": {"Sc–Ni": 2.69, "Mg–Mg": 3.16}, "neighbours": {"Sc1": "8 Ni at 2.75 Å and 6 Sc (2 at 3.10 and 4 at 3.16 Å)", "Sc2": "4 Ni at 2.69 Å, 5 Sc (1 at 3.10 and 4 at 3.16 Å) and 4 Mg at 3.29 Å", "Mg": "4 Mg at 3.16 Å and 8 Sc at 3.29 Å [cuboctahedron]", "Ni": "8 Sc (4 at 2.69 and 4 at 2.75 Å) and 5 Ni (4 at 3.16 and 1 at 3.21 Å)"}, "shortest_distances_of_other_pairs_Å": {"Mg–Ni": 3.92}, "lowest_mixture_of_other_formulas": [{"formula": "Sc9Mg5Ni4", "space_group": "P4/mmm", "share_of_atoms": 0.6, "formation_energy_eV_per_atom": -0.255, "structure_is_by_analogy": true}, {"formula": "ScNi", "space_group": "Pm-3m", "share_of_atoms": 0.4, "formation_energy_eV_per_atom": -0.466, "structure_is_from": "the Materials Project"}], "energy_above_that_mixture_meV_per_atom": 7}, "structure": {"cell": {"a": 3.157, "c": 11.046}, "sites": [["Sc", "1a", 0, 0, 0], ["Sc", "2g", 0, 0, 0.2807], ["Mg", "1d", 0.5, 0.5, 0.5], ["Ni", "2h", 0.5, 0.5, 0.1454]], "relaxed_in": "r²SCAN", "before_relaxation": {"source": "a calculated one from the Open Quantum Materials Database", "space_group": "P4/mmm", "cell": {"a": 3.182, "c": 10.908}, "sites": [["Sc", "1a", 0, 0, 0], ["Sc", "2g", 0, 0, 0.2848], ["Mg", "1d", 0.5, 0.5, 0.5], ["Ni", "2h", 0.5, 0.5, 0.1485]]}}, "notes_on_the_results": {"notes": ["The relaxed crystal is itself among the listed phases, one from OQMD.", "No lower state came from starting with parallel or opposed spins."]}, "run_times": {"relaxation_and_ground_state": ["The learned potential PET-OMat, first guess at the structure, which DFT may not use (6 atoms): 13 s on 4 vCPUs (AMD EPYC).", "r²SCAN single point, 11 runs: from 7 s (6 atoms, 288 k-points, light settings) to 27 s (12 atoms, 144 k-points, spin-polarised, light settings) on 4 vCPUs, summing to 2.7 min.", "r²SCAN relaxation (6 atoms, 392 k-points, 7 steps): 22 s on 4 vCPUs (AMD EPYC).", "r²SCAN single point with band energies (6 atoms, 392 k-points, bands at 196 k-points): 12 s on 4 vCPUs (Intel Xeon).", "Together these used 14 vCPU-minutes."]}}